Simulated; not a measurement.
{"property": "XPS core-level shifts at a defect", "host": "germanium", "formula": "Ge", "space_group": "Fd-3m", "defect": "Mg on a site of Ge", "symbol": "Mg_Ge(-2)", "charge": -2, "series": ["Core-level shifts of the host's atoms around a guest on a site of Ge in germanium"], "method": "Every value is calculated by DFT, and not measured, in the plane-wave PAW program VASP 6.6.1. The cell has 216 sites, on the measured lattice (at 298 K, doi:10.1107/S0021889875010965), with one mean-value k-point, a cutoff of 410 eV, a finer grid for the density than usual and the PAW files Ge_GW and Mg_GW. The Ge that gets a hole has Ge_d_GW instead, whose d shell is in the valence, both with the hole and without, but not in the relaxation or the table of atoms. The start is the lowest state of this charge in an earlier search of many sites, shapes and spins, in r²SCAN and HSE06. Its relaxation is in the meta-GGA r²SCAN, as a closed shell. That state's bonds, charges and core levels are used to choose at most three atoms, within 5.5 Å of the defect. On that structure, r²SCAN, the screened hybrid HSE06 and the GGA PBEsol give each one's binding energy as the difference of two total energies (ΔSCF), without and with a whole core hole. Its electron leaves the cell, the valence electrons relax, and the atoms and the other core electrons are held. The hole has no spin, and there is no spin–orbit coupling. Such an energy holds a constant of the PAW file, so only its shift is given, from a reference in the same supercell. Our own code aligns each cell with the perfect one by its far atoms' core levels, and takes out the potential of a charged defect's images, as Kumagai and Oba's point charges (Phys. Rev. B 89, 195205) in the crystal's calculated static permittivity. Bader charges are from critic2, with the smooth valence density summed in the whole density's basins, so they can differ from all-electron ones. The warm-ups start from neutral atoms' density, which in a charged cell draws a harmless warning from VASP's mixer (BRMIX).", "definitions": "A positive shift is to a higher binding energy. It's that between two peaks of one sample, with one Fermi level, in the limit of few defects. A defect that moves the Fermi level also moves all the peaks together, which isn't counted. A charged defect's own potential is counted, with no screening by free carriers or by a nearby defect of the other sign. The initial-state part is from the Kohn–Sham core level in the ground state, and the screening part is the rest, which is negative where the electrons screen the hole better than at the reference. The final state is the one that an SCF with a closed shell reached, and there are no satellites, widths or intensities. Few atoms lie beside a dilute defect, so a shift doesn't show that its peak could be seen. A small v is a vacancy.", "lab_check": "This method missed its lab check, whose mark was a mean miss of 25%. On 36 shifts of a host's atom with one or two known bonds changed, r²SCAN's mean miss was 0.63 eV, or 56% of the measured shifts' mean size (59% in HSE06 and 52% in PBEsol). Of the 34 that were measured at 0.3 eV or more, it gave 33 the right sign and 1 almost no shift, but it gave the smaller shift of Si–H in silicon the wrong sign. All are lines of O, C, Si, Ge or As, so no metal's line was checked, and none was measured at a lone defect in a bulk crystal. They are of the same bond at a surface, at an interface or in a film, where its strain, screening and charge differ. Our shift was too large in 13 of the 14 where our defect was charged (mostly O–H), and too small in 15 of the 22 where it was neutral. On 6 shifts between two forms of a guest, mostly in heavily doped or implanted samples, r²SCAN's mean miss was 2.55 eV (89%), with every sign right. Most of that miss is from two shifts in SiO₂ between forms of opposite charge, which it made about 2.5 times too large.", "known_error": "In our tests in r²SCAN, a cell about twice as large moved 35 shifts at 16 charged defects by a mean 0.02 eV (1.5% of their mean size) and at most 0.08, and 12 shifts at 6 neutral ones by a mean 0.04 eV (6%) and at most 0.15, at a deep defect in silicon. A cutoff of 600 eV with harder PAW files for the light elements moved 20 shifts by a mean 0.01 eV (0.7%). Like atoms' core levels in the perfect cells differ by up to 0.04 eV, and mostly by under 0.01, so a shift of under 0.1 eV means little. Searching 47 defects again, with three times the random moves, found a state that was over 0.1 eV lower at 5 of their 154 stable charges (3%), all in oxides.", "notes": ["Mg's own line isn't given, as this defect is the reference for Mg's other forms in this crystal.", "With one k-point, atoms that should be alike beside a deep defect in silicon can differ in their places and shifts, and the most shifted of them is the one given. This host's narrow gap probably gives it the same error."], "lines": [{"line": "Ge 2p", "atom": "Ge3", "which": "the Ge whose bonds the defect changes most, or one of several such, which is on or near a site of its own, 2.5 Å from the nearest part of the defect", "neighbours_in_r²SCAN": "3 Ge at 2.42 to 2.43 Å and 1 Mg at 2.50 Å", "Bader_charge_in_r²SCAN_e": -0.4, "against": "the line of Ge in the perfect crystal", "shift_eV": {"r²SCAN": -1.15, "HSE06": -1.17, "PBEsol": -1.04}, "agreement_between_methods": "The three methods agree on the sign. They span 0.13 eV, or 12% of their mean size.", "parts_in_r²SCAN_eV": {"initial_state": -1.12, "screening": -0.03}, "alignment_and_images_included_in_r²SCAN_eV": -0.29, "reference_sites_in_r²SCAN": [{"neighbours": "4 Ge at 2.45 Å", "Bader_charge_e": 0.0}]}], "structure_in_r²SCAN": {"shape": "One Mg lies on a 4-fold site of Ge, with 4 Ge at 2.50 Å.", "largest_force_eV_per_Å": 0.03, "triplet_above_the_closed_shell_at_this_structure_and_k_point_eV": 0.59, "primitive_cell_Å": ["0.0000 2.8289 -2.8289", "-2.8285 -2.8288 0.0000", "0.0000 2.8289 2.8289"], "supercell_matrix": [[3, 6, 3], [3, 0, 3], [3, 0, -3]], "nearest_image_Å": 17}, "run_times": ["r²SCAN relaxation in VASP, with core levels and a triplet's single point (216 atoms): 1,320 s on 16 vCPUs (AMD EPYC).", "r²SCAN relaxation of the perfect cell in VASP, with core levels (216 atoms): 403 s on 16 vCPUs (AMD EPYC).", "r²SCAN single point in VASP, and its Bader charges in critic2, 2 runs (216 atoms): 897 to 965 s each on 16 vCPUs (AMD EPYC).", "r²SCAN single points without a core hole and with each, in VASP, from a semilocal warm-up, 2 runs (216 atoms): 1,089 to 1,184 s each on 16 vCPUs (AMD EPYC).", "HSE06 single point without a core hole, in VASP, from a semilocal warm-up, 3 runs (216 atoms): 1,335 to 2,284 s each on 16 vCPUs (AMD EPYC, Intel Xeon).", "HSE06 single point with a core hole, in VASP, from a semilocal warm-up, 2 runs (216 atoms): 1,995 to 2,083 s each on 16 vCPUs (AMD EPYC).", "PBEsol single points without a core hole and with each, in VASP, from a semilocal warm-up, 2 runs (216 atoms): 379 to 461 s each on 16 vCPUs (AMD EPYC).", "PBEsol single point without a core hole, in VASP, from a semilocal warm-up (216 atoms): 180 s on 16 vCPUs (AMD EPYC)."]}